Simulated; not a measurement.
{"material": "amorphous Zr₅₇Hf₁₆Y₁₆Ti₁₁ oxide", "family": "amorphous high-κ oxides", "design": {"base": "Zr", "second": "Hf", "second_percent": 16, "third": "Ti", "third_percent": 11, "fourth": "Y", "fourth_percent": 16, "nitrogen": 0}, "nominal_atomic_percent": {"Hf": 5.48, "O": 65.75, "Ti": 3.77, "Y": 5.48, "Zr": 19.52}, "method": "One cell of this glass, which learned potentials quenched from the melt and DFT then relaxed. One cell's values scatter about the glass's. Springs kept the hot anions from pairing. So fast a quench leaves more disorder than a real glass has, and the composition may really crystallise or unmix. VASP then calculated the cells in r²SCAN+rVV10 at one k-point, without spin. A cell counts as relaxed if no force is over 0.15 eV/Å. A learned potential proposes how the ions follow a strain or a field, and directions in which it slides are pinned. That can leave one cell's modulus a fifth too high. The moduli are Voigt's averages, an upper bound. Neighbours are counted within 1.32 times the cation's usual distance to its three nearest anions, and their means are over the cations. The mean bond length averages each kind of bond's median. The formation energy is from the elements' crystals and molecules, whose runs had their own cutoff and k-meshes, with no correction. The electrons' responses are plain r²SCAN's. The spectrum is of independent electrons on a finer mesh, with the empty bands raised by HSE06's shift. Tauc's line is fitted where α is 30,000 to 200,000 per cm, and no gap is given where it ends well below the cells' lowest transitions. The index is at 633 nm, from ε∞ in a finite field, with that spectrum's dispersion.", "check_against_measurements": {"summary": "Against measurements on dense films and bulk glasses of oxides and oxynitrides, this method's mean error, and its root-mean-square error in a change, were: density 1% low and 5% (45 cases); Young's modulus 18% low and 21% (29 cases); index 1% high and 3% (34 cases); dielectric constant κ 3% low and 37% (76 cases); Tauc gap 13% low and 23% (31 cases, and 1 with no value). Over amorphous materials of all sorts, they were 1% high and 2% for 50 bond lengths, and 1% high and 13% for 53 coordination numbers. No formation energy or thermal conductivity was compared.", "properties": {"density": {"bar": "met", "least_change_taken_as_resolved": "12%"}, "Young's modulus": {"bar": "missed, with an error in a change of 21% (23% among films), against a bar of 11% and 64% for predicting no change", "least_change_taken_as_resolved": "26%"}, "refractive index": {"bar": "missed, with an error in a change of 4.1% among films, against a bar of 3.5% and 19% for predicting no change", "least_change_taken_as_resolved": "7%"}, "dielectric constant κ": {"bar": "missed, with an error in a change of 37% (45% among films), against a bar of 15% and 90% for predicting no change", "least_change_taken_as_resolved": "57%"}, "Tauc gap": {"bar": "missed, with an error in a change of 23%, against a bar of 9% and 39% for predicting no change", "least_change_taken_as_resolved": "26%"}, "mean bond length": {"bar": "missed, with an error in a change of 2.7% among films, against a bar of 2% and 22% for predicting no change", "least_change_taken_as_resolved": "4%"}, "mean coordination number": {"bar": "missed, with an error in a change of 13% (15% among films), against a bar of 10% and 69% for predicting no change", "least_change_taken_as_resolved": "17%"}}}, "known_limit": "In the comparison with measurements, five of nine films with much La or Zr had a calculated κ of 1.6 to 1.8 times the measured one, though two of LaLuO₃ had a third too little. So a rise in κ that comes from adding either may not be real.", "atoms_in_the_cell": {"Hf": 6, "O": 64, "Ti": 4, "Y": 4, "Zr": 19}, "density_g_per_cm3": 6.072, "youngs_modulus_gpa": 124.187, "mean_coordination": 6.606, "mean_bond_length_angstrom": 2.139, "formation_energy_ev_per_atom": -3.66, "static_dielectric_constant": 21.597, "refractive_index": 2.171, "tauc_gap_ev": 4.616, "bulk_modulus_gpa": 122.581, "shear_modulus_gpa": 46.647, "electronic_dielectric_constant": 4.552, "hse06_gap_between_levels_at_gamma_ev": 4.556, "failures": [], "structure_from_the_learned_potential": {"cubic_cell_side_angstrom": 10.623, "positions_angstrom": {"Hf": [[6.735, 9.469, 0.017], [6.853, 2.45, 9.911], [9.583, 7.651, 0.017], [7.916, 8.666, 3.228], [8.097, 7.507, 7.19], [7.53, 2.164, 6.684]], "O": [[4.892, 6.414, 8.396], [4.187, 4.792, 6.708], [7.932, 0.115, 7.291], [6.514, 3.707, 5.823], [3.196, 9.573, 1.616], [2.728, 7.884, 9.796], [9.76, 9.523, 3.657], [0.103, 0.556, 7.445], [5.96, 9.213, 4.269], [5.618, 4.135, 9.758], [2.073, 5.264, 2.276], [8.449, 6.72, 3.18], [10.416, 1.232, 9.892], [5.154, 1.672, 0.016], [6.116, 5.679, 1.292], [10.158, 1.764, 2.614], [2.384, 9.694, 8.231], [0.569, 3.418, 7.153], [1.101, 8.891, 5.867], [0.437, 6.952, 1.112], [4.479, 10.347, 7.038], [8.475, 8.839, 1.224], [6.194, 9.338, 1.919], [4.054, 6.74, 4.283], [1.489, 8.033, 3.319], [6.082, 8.278, 7.255], [10.421, 6.291, 9.163], [5.608, 7.854, 10.223], [5.452, 1.318, 2.867], [8.277, 3.016, 8.49], [7.742, 5.8, 8.299], [9.208, 4.261, 3.655], [10.189, 4.577, 1.406], [5.866, 1.866, 8.096], [0.165, 9.031, 9.656], [3.574, 3.218, 4.556], [0.795, 0.706, 4.887], [1.708, 3.06, 0.997], [8.292, 6.101, 0.228], [6.057, 1.284, 5.447], [0.675, 10.228, 1.242], [6.631, 4.395, 3.435], [2.726, 1.611, 7.137], [3.292, 5.126, 10.58], [8.074, 3.137, 0.809], [8.101, 8.838, 5.426], [0.242, 3.749, 9.615], [2.097, 5.578, 8.122], [7.751, 0.542, 10.048], [4.171, 3.634, 2.158], [8.092, 8.543, 9.262], [6.872, 6.564, 5.639], [3.389, 7.824, 6.648], [4.978, 10.155, 9.498], [1.109, 3.664, 4.156], [3.263, 3.156, 8.841], [2.523, 1.3, 2.852], [9.387, 6.048, 6.398], [9.002, 3.52, 6.113], [3.173, 9.761, 4.452], [8.723, 1.162, 5.183], [9.725, 8.721, 7.369], [2.683, 1.07, 9.898], [1.475, 6.203, 5.246]], "Ti": [[2.416, 7.697, 4.821], [3.681, 4.99, 8.611], [4.275, 1.057, 8.499], [2.451, 3.078, 2.961]], "Y": [[0.294, 5.964, 3.252], [2.21, 4.224, 6.015], [1.139, 7.714, 7.92], [4.139, 5.888, 2.142]], "Zr": [[9.6, 4.611, 8.025], [4.274, 8.492, 8.562], [1.172, 2.057, 8.54], [2.428, 10.448, 6.283], [7.946, 4.971, 5.087], [10.16, 2.578, 0.828], [9.354, 10.37, 8.855], [2.065, 9.756, 10.523], [3.682, 2.95, 0.243], [5.468, 2.84, 4.118], [10.1, 2.451, 4.465], [6.427, 6.022, 9.901], [1.174, 5.264, 0.211], [4.614, 10.2, 2.929], [9.809, 10.04, 5.714], [4.962, 6.541, 6.169], [6.323, 9.992, 6.053], [7.976, 4.95, 1.915], [1.236, 10.149, 3.065]]}}, "structure_relaxed_by_dft": {"cubic_cell_side_angstrom": 10.616, "positions_angstrom": {"Hf": [[6.724, 9.457, 0.018], [6.853, 2.434, 9.928], [9.579, 7.645, 0.016], [7.902, 8.666, 3.229], [8.096, 7.504, 7.174], [7.514, 2.177, 6.689]], "O": [[4.882, 6.405, 8.387], [4.188, 4.786, 6.704], [7.918, 0.118, 7.286], [6.503, 3.722, 5.821], [3.194, 9.561, 1.597], [2.703, 7.862, 9.781], [9.751, 9.521, 3.654], [0.104, 0.55, 7.435], [5.948, 9.21, 4.269], [5.628, 4.119, 9.756], [2.077, 5.251, 2.269], [8.444, 6.714, 3.197], [10.403, 1.232, 9.881], [5.161, 1.659, 0.052], [6.116, 5.672, 1.285], [10.181, 1.755, 2.641], [2.388, 9.697, 8.233], [0.56, 3.392, 7.121], [1.102, 8.877, 5.865], [0.428, 6.948, 1.129], [4.47, 10.343, 7.026], [8.456, 8.827, 1.225], [6.177, 9.336, 1.919], [4.049, 6.738, 4.277], [1.479, 8.044, 3.319], [6.077, 8.268, 7.257], [10.417, 6.292, 9.174], [5.596, 7.843, 10.218], [5.47, 1.322, 2.872], [8.27, 3.006, 8.494], [7.749, 5.79, 8.295], [9.211, 4.244, 3.65], [10.184, 4.572, 1.399], [5.863, 1.862, 8.103], [0.163, 9.028, 9.651], [3.573, 3.23, 4.547], [0.804, 0.712, 4.898], [1.703, 3.058, 0.99], [8.285, 6.098, 0.229], [6.055, 1.289, 5.45], [0.666, 10.25, 1.23], [6.637, 4.397, 3.426], [2.732, 1.61, 7.135], [3.293, 5.113, 10.569], [8.083, 3.116, 0.819], [8.09, 8.834, 5.424], [0.242, 3.744, 9.597], [2.082, 5.558, 8.11], [7.734, 0.533, 10.039], [4.17, 3.634, 2.153], [8.088, 8.534, 9.256], [6.868, 6.563, 5.637], [3.38, 7.823, 6.648], [4.985, 10.151, 9.481], [1.116, 3.674, 4.153], [3.28, 3.146, 8.83], [2.54, 1.303, 2.835], [9.39, 6.057, 6.393], [8.985, 3.53, 6.121], [3.166, 9.759, 4.445], [8.721, 1.171, 5.191], [9.721, 8.718, 7.367], [2.687, 1.072, 9.884], [1.481, 6.195, 5.237]], "Ti": [[2.408, 7.696, 4.813], [3.676, 4.982, 8.602], [4.265, 1.064, 8.482], [2.454, 3.089, 2.955]], "Y": [[0.296, 5.963, 3.25], [2.214, 4.226, 6.011], [1.137, 7.703, 7.913], [4.14, 5.887, 2.13]], "Zr": [[9.587, 4.604, 8.024], [4.273, 8.488, 8.554], [1.16, 2.051, 8.524], [2.421, 10.439, 6.278], [7.945, 4.976, 5.073], [10.173, 2.559, 0.845], [9.338, 10.364, 8.841], [2.059, 9.748, 10.505], [3.681, 2.935, 0.239], [5.471, 2.85, 4.114], [10.106, 2.467, 4.498], [6.422, 6.011, 9.89], [1.172, 5.268, 0.201], [4.594, 10.208, 2.924], [9.804, 10.036, 5.713], [4.957, 6.541, 6.163], [6.312, 9.991, 6.056], [7.985, 4.938, 1.906], [1.216, 10.168, 3.057]]}}, "run_times": ["melt and quench on the learned potential PET-MAD-S 1.6 (with VASP's single points, to correct its pressure), 6 runs (97 to 102 atoms): 4,661 to 7,322 s each on 4 vCPUs (AMD EPYC, Intel Xeon).", "r²SCAN+rVV10 relaxation in VASP, 6 runs (97 to 102 atoms): 343 to 780 s each on 16 vCPUs (AMD EPYC, Intel Xeon).", "r²SCAN response to a field in VASP, 4 runs (97 to 102 atoms): 1,155 to 2,263 s each on 16 vCPUs (AMD EPYC, Intel Xeon).", "r²SCAN+rVV10 force constants in VASP, 4 runs (97 to 102 atoms): 573 to 798 s each on 16 vCPUs (AMD EPYC, Intel Xeon).", "r²SCAN+rVV10 elastic constants in VASP, 6 runs (97 to 102 atoms): 1,138 to 1,783 s each on 16 vCPUs (AMD EPYC).", "HSE06 levels in VASP, 4 runs (97 to 102 atoms): 204 to 408 s each on 16 vCPUs (AMD EPYC, Intel Xeon).", "r²SCAN optical spectrum in VASP, 4 runs (97 to 102 atoms): 878 to 2,916 s each on 16 vCPUs (AMD EPYC, Intel Xeon)."]}